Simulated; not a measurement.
{"fragment": "CH3CNHCH3", "formula": "C3H7N", "face": "Ru(0001)", "about": "Part of a network of reactions for the thermal atomic layer deposition of Ru on itself. The slab was cut from the crystal at rev-vdW-DF2's lattice (a = 2.711, c = 4.276 Å), and is 6.4 Å thick, with its lowest 50% of atoms held. In rev-vdW-DF2's tests of this slab with Cl, CO and an adatom, a finer k-mesh than the energies' moved an energy of adsorption by up to 0.01 eV (0.5%), a wider cell (where the site was the same) by 0.01 eV (0.6%), and more held layers by 0.07 eV (3.3%), where the percentages are of those energies' mean size.", "method": "Plane-wave PAW DFT. rev-vdW-DF2 made the structures and vibrations, from starts that learned potentials proposed, and r²SCAN+rVV10, optB88-vdW and RPBE are single points on those structures. optB88-vdW is close kin to rev-vdW-DF2, so their agreement shows little, and RPBE has no dispersion, so it binds large fragments too weakly. A star marks what is adsorbed. Each fragment is alone in its cell on a clean face, where a film that grows is crowded and rough. Energies are electronic, with no zero-point energy unless they say so. The slab is Ru64, with its lowest 32 atoms held, in a cell of 1.02 nm² by 25 Å, with a dipole correction. Its k-mesh is 2×2 shifted for structures and 3×3 shifted for energies, which are extrapolated from a Gaussian smearing of 0.2 eV. Each energy had a search for lower electronic states. rev-vdW-DF2's also tested for a magnet, and the other methods have spin only where it found one. Free molecules and solids were relaxed in rev-vdW-DF2 too, in cells and meshes of their own, and each method has one cutoff for them and the slab. Atoms count as bonded within 1.22 times the sum of their covalent radii plus 0.1 Å, and hollows of different stacking aren't told apart. Wavenumbers are with the slab held still, so by the reduced mass the stretch of a bond to one of its atoms is too low, by up to about half where that atom is much the lighter.", "search": "The learned potential PET-MAD relaxed 56 starts, which were made by docking it at random sites. It then tried 32 changes to the lowest. Another learned potential relaxed 96 more starts. DFT relaxed 3 of the proposed structures.", "known_errors": ["Against 9 binding energies of H, O and small molecules on Ru, Rh and Ir, derived from measurements, the mean absolute error was 0.33 eV (29% of the mean size) in rev-vdW-DF2, 0.49 (43%) in r²SCAN+rVV10, 0.33 (29%) in optB88-vdW and 0.29 (25%) in RPBE. In rev-vdW-DF2, all of them were too strong. RPBE's error is mostly that of NH₃ and two alkanes, which it binds too weakly or not at all. In rev-vdW-DF2, 7 differences between them of over 0.2 eV (0.61 on average) were 25% off, and 100% had the right sign. So rev-vdW-DF2 missed our pass mark (0.2 eV and 25%, with differences under 50% off and 85% right in sign). Trends between faces are barely tested. No measured case had a halogen, a precursor or a large ligand, or was on Mo or a compound.", "A random 75 early fragments were searched again, about three times as hard and from another seed. In rev-vdW-DF2 that found a state over 0.1 eV lower (3% of a mean formation energy) in 6 of them, by at most 0.8 eV. The larger ones among them had had about 50 to 65 starts on PET-MAD, where later ones have 112."], "formation_energy_eV": {"reaction": "3 CH4(g) + NH3(g) → CH3CNHCH3* + 4 H2(g)", "rev-vdW-DF2": 1.61, "r²SCAN+rVV10": 1.82, "optB88-vdW": 1.63, "RPBE": 3.27, "range": "1.66 eV, 80% of their mean size (0.21 eV without RPBE)", "signs": "agree"}, "in_rev-vdW-DF2": {"bonded": "C to 2 Ru; N to 1 Ru", "bonds_to_the_slab_Å": {"C5–Ru(s)": [2.1, 2.1], "N6–Ru(s)": [2.15]}, "own_bonds_Å": {"C1–C5": 1.52, "C5–N6": 1.49, "N6–C8": 1.48}, "bader_charge_e": -0.26, "bader_charges_e": {"C1": 0.02, "C5": -0.04, "N6": -0.96, "C8": 0.29}, "work_function_eV": {"clean": 5.3, "with_it": 4.37}, "d_band_centre_of_the_bonded_atoms_when_clean_eV": -1.46, "largest_move_of_a_slab_atom_Å": 0.08, "wavenumbers_cm-1": "106 124 133 207 222 240 260 302 375 472 557 790 902 954 981 1034 1049 1106 1124 1338 1343 1378 1387 1408 1422 1439 2875 2914 2937 2947 2982 3028 3272", "poses_and_their_eV_above_it_on_the_structures_mesh": [["C to 2 Ru; N to 1 Ru", 0.0], ["C to 1 Ru; H to 1 Ru; C to 3 Ru; N to 1 Ru", 0.28], ["C to 1 Ru", 0.46]], "structure_Å": "C1 0.00 0.00 2.85; H2 -0.95 0.45 2.52; H3 -0.25 -0.85 3.51; H4 0.53 0.76 3.45; C5 0.83 -0.47 1.67; N6 2.06 -1.20 2.07; H7 1.80 -2.12 2.45; C8 2.98 -0.53 3.01; H9 2.51 -0.42 4.00; H10 3.90 -1.13 3.10; H11 3.23 0.46 2.61; Ru(s) -0.07 -1.51 0.08; Ru(s) 1.28 0.83 0.08; Ru(s) 2.67 -1.53 0.03"}, "run_times": ["a search for a fragment's poses with the learned potential PET-MAD (75 atoms): 175 s on 16 vCPUs (AMD EPYC).", "relaxations with a learned potential, and not DFT (75 atoms): 16 s on one shared H100.", "rev-vdW-DF2 relaxation of a slab, 4 runs (64 to 75 atoms): 29 to 264 s each on 16 vCPUs (AMD EPYC).", "rev-vdW-DF2 single point on a slab, with a search for lower electronic states, 3 runs (64 to 75 atoms): 18 to 319 s each on 16 vCPUs (AMD EPYC).", "r²SCAN+rVV10 single point on a slab, with a search for lower electronic states, 2 runs (64 to 75 atoms): 115 to 176 s each on 16 vCPUs (AMD EPYC).", "optB88-vdW single point on a slab, with a search for lower electronic states, 2 runs (64 to 75 atoms): 35 to 56 s each on 16 vCPUs (AMD EPYC).", "RPBE single point on a slab, with a search for lower electronic states, 2 runs (64 to 75 atoms): 31 to 38 s each on 16 vCPUs (AMD EPYC).", "rev-vdW-DF2 force constants of an adsorbate by finite differences in the DFT code, 2 runs (75 atoms): 430 to 449 s each on 16 vCPUs (AMD EPYC)."]}